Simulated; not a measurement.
{"formula": "ZrCoP", "space_group": "Pnma", "property": "optical response and colour of a metal", "method": {"name": "r²SCAN", "program": "dft", "known_error": "In our tests on 21 metals, its reflectance near 633 nm missed the measured one by 4 percentage points in the median, but by 19 to 28 in copper, TiN and AuAl₂, and in an earlier test by 38 in VN."}, "notes": ["The spectrum is that of independent particles, without local fields or spin–orbit coupling. The free electrons' damping isn't calculated, but taken as 0.1 eV. The transitions between bands are smeared by 0.1 eV, and their lifetimes, which would smooth peaks and dips, are left out.", "A reflectance is a flat surface's at normal incidence, and the colour is that of its mirror reflection in daylight. They and ε are means over polarisations. The film is free-standing and has that mean ε, and the sunlight is AM1.5G. The sphere is far smaller than the wavelength, and a value for a range is a mean over photon energy."], "caution": "Some of these results are doubtful; see the notes after them.", "values": {"unscreened_plasma_energy_of_free_electrons_eV": null, "polarisation_of_plasmon_and_onset": "none, as they are those of the mean ε", "lowest_plasmon_eV": null, "interband_onset_eV": null, "reflectance_percent": {"450 nm": 48, "550 nm": 50, "633 nm": 53, "650 nm": 54}, "permittivity_at_633_nm": {"ε1": 5.4, "ε2": 24}, "interband_ε2": {"0.5 eV": 30, "0.75 eV": 24, "1 eV": 33, "1.25 eV": 35, "1.5 eV": 32, "2 eV": 23, "3 eV": 17, "5 eV": 10}, "colour_CIELAB": {"L*": 76, "a*": 2, "b*": 2, "C*": 2}, "sunlight_absorbed_by_an_opaque_piece_percent": 46, "daylight_through_a_10_nm_film_percent": 22, "width_of_hyperbolic_range_eV": 0.0, "absorption_of_a_small_sphere_in_water_um2_per_um3": {"400 to 700 nm": 12, "700 to 1350 nm": 3.3}, "mean_interband_ε2_from_800_to_2500_nm": 31}, "structure": {"cell": {"a": 6.317, "b": 3.685, "c": 7.108}, "sites": [["Zr", "4c", 0.0174, 0.25, 0.1844], ["Co", "4c", 0.1369, 0.25, 0.5605], ["P", "4c", 0.2759, 0.25, 0.8889]], "relaxed_in": "r²SCAN", "starting_structure": "a calculated one from the Materials Project"}, "ground_state": {"method": "r²SCAN", "program": "dft", "energy_above_hull_meV_per_atom": 0, "magnetic_order": "none"}, "notes_on_the_results": {"notes": ["In this method it is a semimetal, whose few free carriers depend on how the Fermi level is smeared. Their plasma energy comes out about 1.1 eV (0.8 along a, 1.3 along b and 1.1 along c), which is too rough to count as a value, and the plasmon gets none either.", "Up to 8 eV, the mean ε₂ of the transitions between bands has a local peak of 35 at 1.2 eV. It is already over 1 at 0.3 eV, the lowest energy that is looked at, so no onset is given.", "At 633 nm, depending on the polarisation, it reflects 48% along a, 55% along b and 56% along c, a contrast of 8 points.", "The absorption of a small sphere of it in water has no strong, clear peak between 0.5 and 5 eV, but rises to 38 μm² per μm³ by 5 eV. The sphere's plasmon needs ε₁ near −3.5 and a small ε₂.", "From 2.73 eV to 3.63 eV, ε₁ is negative for one polarisation and positive for another, and that is the widest of several such stretches. But to count as hyperbolic it has to be larger in size than ε₂ in both, and no such range is 0.05 eV wide. Within that stretch it comes nearest at 3.47 eV, where ε is 1.3 + 16i along a, 0.48 + 13i along b and −1.1 + 13i along c."]}, "run_times": {"this_property": ["r²SCAN single point with independent-particle optics (12 atoms, 360 k-points, 92 empty bands): 25 min on 4 vCPUs (AMD EPYC)."]}}